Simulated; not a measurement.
{"formula": "C26H24CdF2N8O10", "space_group": "P-1", "property": "Bader charges", "method": {"name": "r²SCAN+rVV10, with Bader's analysis of the density", "program": "our DFT code", "known_error": "In our tests on over 100 crystals, our DFT code's and VASP's mean charges of an element differed by 0.01 e in the median, and by about 0.3 e at most, in perchlorates, where our DFT code's match a calculation with all the electrons."}, "notes": ["Sites are numbered by element in the order of the structure's list, and are given only where an element's atoms differ by 0.05 e or more.", "A Bader charge is not an oxidation state: in a salt it's usually smaller, and in an alloy it also counts how the atoms share the space.", "Our own script averages the atoms' charges, and gives any maximum of the density on a bond between two like atoms of a non-metal or metalloid to those atoms.", "The remaining notes are on the crystal's structure and ground state.", "In a crystal of molecules, the gap in r²SCAN+rVV10 was typically 35 to 45% narrower than by G₀W₀ in our tests."], "values": {"mean_charges_e": {"Cd": 1.4, "C": 0.65, "O": -1.27, "N": -1.32, "H": 0.27, "F": -0.68}, "charges_of_unlike_sites_e": {"C1": 1.11, "C2": 1.47, "C3": 0.41, "C4": 1.98, "C5": -0.01, "C6": 0.37, "C7": 0.55, "C8": -0.01, "C9": -0.03, "C10": 1.79, "C11": -0.03, "C12": 0.51, "C13": 0.3, "N1": -1.31, "N2": -1.31, "N3": -1.37, "N4": -1.3, "H1": 0.19, "H2": 0.52, "H3": 0.53, "H4": 0.1, "H5": 0.63, "H6": 0.07, "H7": 0.08, "H8": 0.64, "H9": 0.11, "H10": 0.04, "H11": 0.19, "H12": 0.1}, "mean_basin_volumes_Å3": {"Cd": 14.7, "C": 8.6, "O": 17.5, "N": 13.1, "H": 4.6, "F": 16.7}}, "structure": {"cell": {"a": 7.39, "b": 8.153, "c": 12.168, "alpha": 87.89, "beta": 89.06, "gamma": 67.35}, "sites": [["Cd", "1a", 0, 0, 0], ["C", "2i", 0.1043, 0.0439, 0.2488], ["C", "2i", 0.178, 0.2562, 0.5767], ["C", "2i", 0.1827, 0.7624, 0.2309], ["C", "2i", 0.2228, 0.4251, 0.7308], ["C", "2i", 0.2234, 0.5923, 0.193], ["C", "2i", 0.2205, 0.7875, 0.3409], ["C", "2i", 0.2909, 0.0993, 0.6394], ["C", "2i", 0.2992, 0.6459, 0.4162], ["C", "2i", 0.3029, 0.4511, 0.2678], ["C", "2i", 0.3073, 0.2059, 0.9869], ["C", "2i", 0.3399, 0.4777, 0.3771], ["C", "2i", 0.362, 0.1069, 0.7397], ["C", "2i", 0.4115, 0.266, 0.8933], ["O", "2i", 0.1091, 0.2581, 0.4842], ["O", "2i", 0.1485, 0.1935, 0.9647], ["O", "2i", 0.1906, 0.5707, 0.7686], ["O", "2i", 0.276, 0.7597, 0.9337], ["O", "2i", 0.3938, 0.1749, 0.0778], ["N", "2i", 0.1109, 0.9263, 0.1757], ["N", "2i", 0.1529, 0.4105, 0.6287], ["N", "2i", 0.1665, 0.9685, 0.349], ["N", "2i", 0.3313, 0.2664, 0.7844], ["H", "2i", 0.0542, 0.1855, 0.2328], ["H", "2i", 0.0662, 0.5284, 0.59], ["H", "2i", 0.1664, 0.0413, 0.4157], ["H", "2i", 0.1938, 0.5733, 0.1086], ["H", "2i", 0.2596, 0.6931, 0.8727], ["H", "2i", 0.3226, 0.6659, 0.5014], ["H", "2i", 0.3354, 0.3178, 0.2407], ["H", "2i", 0.399, 0.7796, 0.922], ["H", "2i", 0.4053, 0.399, 0.908], ["H", "2i", 0.3999, 0.363, 0.4324], ["H", "2i", 0.4478, -0.0101, 0.7891], ["H", "2i", 0.4354, 0.8245, 0.1066], ["F", "2i", 0.3234, 0.9425, 0.594]], "relaxed_in": "r²SCAN+rVV10", "starting_structure": "a measured one from the Crystallography Open Database"}, "ground_state": {"method": "r²SCAN+rVV10", "program": "our DFT code", "energy_above_hull_meV_per_atom": 199, "magnetic_order": "none"}, "notes_on_the_results": {"notes": ["The basins leave out 2% of the cell, where the density is under 0.001 electrons per bohr³."]}, "run_times": {"this_property": ["Our DFT code, r²SCAN+rVV10 single point with Bader charges (71 atoms, 75 k-points): 66 s on 16 vCPUs (Intel Xeon)."]}}